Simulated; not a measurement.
{"series": "exchange with a surface group, as the crystal changes (reaction: NH₃(g) + CH₃* → NH₂* + CH₄(g); face: (10-10); cover of the other sites: none; other atom's group: H)", "what_changes": "the crystal", "about": "These values are gathered from the members' own records, and the series may have further members that aren't given here. A pair of members is compared in the methods that have both. The methods disagree on it if two put it in opposite orders, each by more than any stated margin, and it's otherwise too close to tell if one is within that margin. Signs are counted likewise. A percentage is null where the mean size is within the margin. Agreement between methods doesn't show that they're right.", "quantities": [{"quantity": "the adsorption energy, in eV", "methods_and_checks": ["Plane-wave PAW DFT on slabs in the DFT code, with no zero-point terms. A learned potential proposed the structures, r²SCAN+rVV10 converged them, and any other method is a single point on those. This sort of step hasn't been checked against measurements. Where 17 of our saddles' energies from the gas were set against experiments, mostly for small molecules on silicon and metals, r²SCAN+rVV10 was off by 0.38 eV on average (70% of their mean size), and too low in 16. On the same structures the error was 0.30 eV (55%) in rev-vdW-DF2, 0.28 eV (51%) in RPBE. RPBE has no dispersion term, so can put a state that dispersion binds, as it does a large adsorbed molecule, far too high. The methods' agreement is therefore also counted without it."], "members": [{"member": "Al₀.₂₅Ga₀.₇₅N, at a surface Ga atom", "note": "Its own record lists a doubt. Its path starts with one bond already parted, for which no saddle was located.", "r²SCAN+rVV10": -1.7, "HSE06-D3(BJ)": -1.68, "rev-vdW-DF2": -1.53, "RPBE": -0.99, "ωB97M-V": -1.67}, {"member": "Al₀.₅Ga₀.₅N, at a surface Ga atom", "note": "Its own record lists a doubt. Its path starts with one bond already parted, for which no saddle was located.", "r²SCAN+rVV10": -1.61, "HSE06-D3(BJ)": -1.6, "rev-vdW-DF2": -1.46, "RPBE": -1.03, "ωB97M-V": -1.58}, {"member": "GaN, at a surface Ga atom", "note": "Its own record lists a doubt. Its path starts with one bond already parted, for which no saddle was located.", "r²SCAN+rVV10": -1.69, "HSE06-D3(BJ)": -1.67, "rev-vdW-DF2": -1.52, "RPBE": -0.99, "ωB97M-V": -1.66}, {"member": "InN, at a surface In atom", "note": "Its own record lists a doubt.", "r²SCAN+rVV10": -1.52, "HSE06-D3(BJ)": -1.52, "rev-vdW-DF2": -1.36, "RPBE": -0.89}, {"member": "In₀.₂₅Ga₀.₇₅N, at a surface Ga atom", "note": "Its own record lists a doubt. Its path starts with one bond already parted, for which no saddle was located.", "r²SCAN+rVV10": -1.59, "HSE06-D3(BJ)": -1.57, "rev-vdW-DF2": -1.43, "RPBE": -0.94, "ωB97M-V": -1.57}], "agreement": {"margin": 0.03, "all methods but RPBE": {"on_each_member's_sign": {"agree": 5, "disagree": 0}, "on_each_pair's_order": {"agree": 8, "disagree": 0, "too_close_to_tell": 2}}, "all methods": {"on_each_member's_sign": {"agree": 5, "disagree": 0}, "on_each_pair's_order": {"agree": 6, "disagree": 2, "too_close_to_tell": 2}}, "HSE06-D3(BJ) against r²SCAN+rVV10": {"on_each_member's_sign": {"agree": 5, "disagree": 0}, "on_each_pair's_order": {"agree": 8, "disagree": 0, "too_close_to_tell": 2}, "mean_difference": 0.014, "mean_absolute_difference_as_percent_of_the_mean_size": 0.9, "mean_absolute_difference_in_changes_between_members_as_percent_of_their_mean_size": 10.9}, "rev-vdW-DF2 against r²SCAN+rVV10": {"on_each_member's_sign": {"agree": 5, "disagree": 0}, "on_each_pair's_order": {"agree": 8, "disagree": 0, "too_close_to_tell": 2}, "mean_difference": 0.162, "mean_absolute_difference_as_percent_of_the_mean_size": 10.0, "mean_absolute_difference_in_changes_between_members_as_percent_of_their_mean_size": 10.9}, "ωB97M-V against r²SCAN+rVV10": {"on_each_member's_sign": {"agree": 4, "disagree": 0}, "on_each_pair's_order": {"agree": 4, "disagree": 0, "too_close_to_tell": 2}, "mean_difference": 0.0275, "mean_absolute_difference_as_percent_of_the_mean_size": 1.7, "mean_absolute_difference_in_changes_between_members_as_percent_of_their_mean_size": 7.3}, "RPBE against r²SCAN+rVV10": {"on_each_member's_sign": {"agree": 5, "disagree": 0}, "on_each_pair's_order": {"agree": 6, "disagree": 2, "too_close_to_tell": 2}, "mean_difference": 0.654, "mean_absolute_difference_as_percent_of_the_mean_size": 40.3, "mean_absolute_difference_in_changes_between_members_as_percent_of_their_mean_size": 71.7}}}, {"quantity": "the reaction energy, in eV", "methods_and_checks": ["Plane-wave PAW DFT on slabs in the DFT code, with no zero-point terms. A learned potential proposed the structures, r²SCAN+rVV10 converged them, and any other method is a single point on those. This sort of step hasn't been checked against measurements. Where 17 of our saddles' energies from the gas were set against experiments, mostly for small molecules on silicon and metals, r²SCAN+rVV10 was off by 0.38 eV on average (70% of their mean size), and too low in 16. On the same structures the error was 0.30 eV (55%) in rev-vdW-DF2, 0.28 eV (51%) in RPBE. RPBE has no dispersion term, so can put a state that dispersion binds, as it does a large adsorbed molecule, far too high. The methods' agreement is therefore also counted without it."], "members": [{"member": "Al₀.₂₅Ga₀.₇₅N, at a surface Ga atom", "note": "Its own record lists a doubt.", "r²SCAN+rVV10": -0.63, "HSE06-D3(BJ)": -0.52, "rev-vdW-DF2": -0.63, "RPBE": -0.56, "ωB97M-V": -0.57}, {"member": "Al₀.₅Ga₀.₅N, at a surface Ga atom", "note": "Its own record lists a doubt.", "r²SCAN+rVV10": -0.63, "HSE06-D3(BJ)": -0.53, "rev-vdW-DF2": -0.62, "RPBE": -0.55, "ωB97M-V": -0.58}, {"member": "GaN, at a surface Ga atom", "note": "Its own record lists a doubt.", "r²SCAN+rVV10": -0.53, "HSE06-D3(BJ)": -0.42, "rev-vdW-DF2": -0.53, "RPBE": -0.47, "ωB97M-V": -0.46}, {"member": "InN, at a surface In atom", "note": "Its own record lists a doubt.", "r²SCAN+rVV10": -0.7, "HSE06-D3(BJ)": -0.53, "rev-vdW-DF2": -0.66, "RPBE": -0.57}, {"member": "In₀.₂₅Ga₀.₇₅N, at a surface Ga atom", "note": "Its own record lists a doubt.", "r²SCAN+rVV10": -0.41, "HSE06-D3(BJ)": -0.34, "rev-vdW-DF2": -0.37, "RPBE": -0.36, "ωB97M-V": -0.37}], "agreement": {"margin": 0.03, "all methods but RPBE": {"on_each_member's_sign": {"agree": 5, "disagree": 0}, "on_each_pair's_order": {"agree": 7, "disagree": 0, "too_close_to_tell": 3}}, "all methods": {"on_each_member's_sign": {"agree": 5, "disagree": 0}, "on_each_pair's_order": {"agree": 7, "disagree": 0, "too_close_to_tell": 3}}, "HSE06-D3(BJ) against r²SCAN+rVV10": {"on_each_member's_sign": {"agree": 5, "disagree": 0}, "on_each_pair's_order": {"agree": 7, "disagree": 0, "too_close_to_tell": 3}, "mean_difference": 0.112, "mean_absolute_difference_as_percent_of_the_mean_size": 19.3, "mean_absolute_difference_in_changes_between_members_as_percent_of_their_mean_size": 30.9}, "rev-vdW-DF2 against r²SCAN+rVV10": {"on_each_member's_sign": {"agree": 5, "disagree": 0}, "on_each_pair's_order": {"agree": 8, "disagree": 0, "too_close_to_tell": 2}, "mean_difference": 0.018, "mean_absolute_difference_as_percent_of_the_mean_size": 3.1, "mean_absolute_difference_in_changes_between_members_as_percent_of_their_mean_size": 17.6}, "ωB97M-V against r²SCAN+rVV10": {"on_each_member's_sign": {"agree": 4, "disagree": 0}, "on_each_pair's_order": {"agree": 5, "disagree": 0, "too_close_to_tell": 1}, "mean_difference": 0.055, "mean_absolute_difference_as_percent_of_the_mean_size": 10.0, "mean_absolute_difference_in_changes_between_members_as_percent_of_their_mean_size": 13.2}, "RPBE against r²SCAN+rVV10": {"on_each_member's_sign": {"agree": 5, "disagree": 0}, "on_each_pair's_order": {"agree": 7, "disagree": 0, "too_close_to_tell": 3}, "mean_difference": 0.078, "mean_absolute_difference_as_percent_of_the_mean_size": 13.4, "mean_absolute_difference_in_changes_between_members_as_percent_of_their_mean_size": 26.5}}}]}